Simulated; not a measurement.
{"formula": "CaSn3Te4", "space_group": "I4/mmm", "property": "effective masses", "method": {"name": "r²SCAN+rVV10 without spin–orbit coupling or phonons, as the bare bands' conductivity masses, averaged over each edge's carriers at 300 K", "program": "The DFT code and BoltzTraP2 26.3.1", "known_error": "In our tests on two lead chalcogenides, of whose gaps spin–orbit coupling takes much, masses without it were about four times the measured ones or more."}, "notes": ["A carrier's mass is the harmonic mean over directions.", "The distance to the next band is the least at one k-point, among the states within 0.1 eV of the edge.", "Coordinates of k are in the reciprocal axes of the conventional cell.", "The remaining notes are on the crystal's structure and ground state.", "With spin–orbit coupling a gap in r²SCAN+rVV10 is usually too narrow, so it needn't be nearer the real one than the gap without."], "caution": "Some of these results are doubtful; see the notes after them.", "values": {"electron_mass_mₑ": 0.16, "electron_masses_by_direction_mₑ": {"in the ab plane": 0.17, "along c": 0.13}, "electron_density_of_states_mass_mₑ": 0.45, "effective_density_of_conduction_states_at_300_K_per_cm3": 7.5e+18, "conduction_bottom_at": "zone-boundary point k = (0.5, 0.5, 0)", "distance_to_the_next_conduction_band_eV": 0.0, "hole_mass_mₑ": 0.045, "hole_masses_by_direction_mₑ": {"in the ab plane": 0.043, "along c": 0.049}, "hole_density_of_states_mass_mₑ": 0.064, "effective_density_of_valence_states_at_300_K_per_cm3": 4e+17, "valence_top_at": "zone-boundary point k = (0.5, 0.5, 0)", "distance_to_the_next_valence_band_eV": 0.61}, "structure": {"cell": {"a": 6.34, "c": 12.72}, "sites": [["Ca", "2a", 0, 0, 0], ["Sn", "2b", 0, 0, 0.5], ["Sn", "4d", 0, 0.5, 0.25], ["Te", "4c", 0, 0.5, 0], ["Te", "4e", 0, 0, 0.2502]], "relaxed_in": "r²SCAN+rVV10", "starting_structure": "a calculated one from the Open Quantum Materials Database"}, "ground_state": {"method": "r²SCAN+rVV10", "program": "dft", "energy_above_hull_meV_per_atom": 14, "magnetic_order": "none"}, "notes_on_the_results": {"notes": ["Spin–orbit coupling, which is left out, takes much of HSE06's gap, so the real masses may be far from these, and even several times lighter.", "Spin–orbit coupling may invert these bands, which would make these masses false.", "The remaining notes are on the crystal's structure and ground state.", "The crystal's relaxation began in space group Cmcm with 16 atoms in the primitive cell, and ended within 0.03 Å of the higher symmetry of space group I4/mmm.", "In r²SCAN+rVV10, a gap as narrow as this crystal's is often half the real one, or less."]}, "run_times": {"this_property": ["r²SCAN+rVV10 single point with band energies (8 atoms, 96 k-points, bands at 45 k-points): 20 s on 4 vCPUs (AMD EPYC).", "r²SCAN+rVV10 single point with band energies, 5 runs (8 atoms, 96 k-points): from 12 s (bands at 320 k-points) to 24 s (bands at 256 k-points) on 16 vCPUs (AMD EPYC), summing to 96 s.", "BoltzTraP2, band interpolation and Boltzmann transport (8 atoms, 6 bands, 729 irreducible k-points): 19 s on 4 vCPUs (AMD EPYC).", "Together these used 28 vCPU-minutes."]}}